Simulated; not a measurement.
{"formula": "Ca2PdZn2P3", "space_group": "P6_3/mmc", "property": "plasma frequency and Fermi velocity", "method": {"name": "r²SCAN", "program": "The DFT code and BoltzTraP2 26.3.1", "known_error": "In our tests on 28 metals, its plasma frequencies missed the measured ones by 13% in the median and were mostly too high, most of all in the magnets Fe and FeSn, at 1.7 and 2.6 times the measured."}, "notes": ["BoltzTraP2 interpolated the bands from 14400 irreducible k-points. The sums over the Fermi surface are at 300 K, without spin–orbit coupling. The plasma frequency is Drude's, unscreened. All electrons are taken to have one mean free path λ, which isn't calculated. Correlations that make electrons heavier are left out."], "structure": {"cell": {"a": 4.04, "c": 21.95}, "sites": [["Ca", "4e", 0, 0, 0.1551], ["Pd", "2c", "1/3", "2/3", 0.25], ["Zn", "4f", "1/3", "2/3", 0.5413], ["P", "2d", "1/3", "2/3", 0.75], ["P", "4f", "1/3", "2/3", 0.073]], "relaxed_in": "r²SCAN", "starting_structure": "a calculated one, made by putting other elements into a structure from the Materials Project or the Crystallography Open Database and relaxing it with the learned potential PET-OMat"}, "values": {"plasma_frequency_eV": 3.13, "rms_fermi_velocity_1e5_m_per_s": 6.24, "resistivity_times_mean_free_path_1e-16_ohm_m2": 39.5, "lowest_plasma_frequency_eV": 0.37, "highest_plasma_frequency_eV": 3.82, "resistivity_times_mean_free_path_along_best_axis_1e-16_ohm_m2": 26.5, "resistivity_times_mean_free_path_along_worst_axis_1e-16_ohm_m2": null}, "ground_state": {"method": "r²SCAN", "program": "dft", "energy_above_hull_meV_per_atom": 12, "magnetic_order": "none"}, "notes_on_the_results": {"notes": ["The plasma frequency is 3.82 eV in the ab plane and 0.37 along c, with a root mean square of 3.13. On their own k-mesh, these sums have 0.19 states per eV and atom at the Fermi level.", "The resistivity times λ is 26.5 × 10⁻¹⁶ Ω m² in the ab plane and 1900 along c, with a harmonic mean of 39.5. A product of over 999 isn't given as a value, since it is only rough, and the k-mesh's noise can make it far too low."]}, "run_times": {"this_property": ["r²SCAN single point with band energies, 30 runs (16 atoms, 200 k-points): from 13 s (bands at 38 k-points) to 67 s (bands at 1,309 k-points) on 16 vCPUs (AMD EPYC), summing to 23 min.", "BoltzTraP2, band interpolation and Boltzmann transport, 6 runs (16 atoms, 9 bands): from 6 s (60 irreducible k-points) to 80 s (2,618 irreducible k-points) on 4 vCPUs (AMD EPYC), summing to 2.0 min.", "BoltzTraP2, band interpolation and Boltzmann transport, 2 runs (16 atoms, 9 bands): 5.9 min (6,624 irreducible k-points) and 29 min (14,400 irreducible k-points) on 32 vCPUs.", "Together these used 25 vCPU-hours."]}}